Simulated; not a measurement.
{"formula": "CrB2", "space_group": "P6/mmm", "property": "relaxed structure and ground state", "method": {"name": "AM05", "program": "VASP 6.6.1", "in_general": "The crystal is relaxed with density functional theory in VASP, a plane-wave PAW code, using AM05, a GGA functional, with spin. DFT starts from a learned potential's guess (PET-MAD or PET-OMat) where that lies near the starting structure, and from the starting structure too where the guess goes far. A few collinear magnetic orders are tried wherever a moment survives, and the relaxation keeps the starting symmetry unless such an order lowers it. All this is at 0 K, for perfectly ordered crystals, without zero-point energy, spin–orbit coupling, a Hubbard U or long-range dispersion forces. VASP gives the energies, forces and stresses, and our own optimiser moves the atoms and the cell, with the stress corrected for the finite cutoff."}, "values": {"volume_Å3_per_atom": 7.34, "density_g_per_cm3": 5.55, "formation_energy_eV_per_atom": -0.399, "band_gap_eV": 0.0, "magnetic_order": "antiferromagnetic", "net_spin_moment_μB_per_formula_unit": 0.0, "largest_atomic_spin_moment_μB": 0.86}, "structure": {"cell": {"a": 2.982, "c": 2.86}, "sites": [["Cr", "1a", 0, 0, 0], ["B", "2d", "1/3", "2/3", 0.5]], "relaxed_in": "AM05", "starting_structure": "a measured one from the Crystallography Open Database", "before_relaxation": {"space_group": "P6/mmm", "cell": {"a": 2.97, "c": 3.07}, "sites": [["Cr", "1a", 0, 0, 0], ["B", "2d", "1/3", "2/3", 0.5]]}}, "measured": ["Measured at an unlisted temperature: a = 2.970 Å and c = 3.070 Å (Post et al., Acta Metallurgica, 1954; COD 1510641). The relaxed volume is 6.1% smaller."], "notes_on_the_results": {"notes": ["Relaxed CrB₂: space group P6/mmm, 3 atoms in the primitive cell, 7.34 Å³ per atom, 5.55 g/cm³", "Neighbours: Cr has 12 B at 2.24 Å and 8 Cr (2 at 2.86 and 6 at 2.98 Å). B has 3 B at 1.72 Å and 6 Cr at 2.24 Å.", "Formation energy: −0.399 eV per atom, from bcc Cr (space group Im-3m) and α-rhombohedral B (space group R-3m).", "Magnetism: antiferromagnetic, with no net moment. Spins are opposed in all of the Cr–Cr pairs at 2.86 Å and in none at 2.98 Å. The spins form alternating (001) layers, 2.9 Å apart. The moments within atomic spheres, whose radii are about 0.4 of each atom's shortest bond and so grow with it, are Cr ±0.86 μB. DFT often gives a metal weak moments that the real one lacks, so these may not be real.", "This is the lowest state found from 18 collinear starts. On the structure relaxed from parallel spins, rougher runs with fewer k-points give the states these energies in meV per Cr, by the share of Cr–Cr pairs that are opposed: this order (all at 2.86 Å and none at 2.97 Å), −8.5; none at 2.86 Å and 1/3 at 2.97 Å (0.4 μB on Cr), −1.3; no moments, 0. With each relaxed and with the full k-points, this state lies 12.0 meV per Cr below the state without moments.", "Band gap (AM05): none, so it is a metal. The density of states at the Fermi level, averaged over about 0.1 eV, is 0.85 per eV per atom."]}, "run_times": {"this_calculation": ["VASP, AM05 single point, 28 runs: from 8 s (3 atoms, 12×12×12 k-mesh, light settings) to 1.9 min (12 atoms, 396 k-points, spin-polarised, light settings) on 16 vCPUs, summing to 16 min.", "The learned potential PET-OMat, finite-difference Hessian to precondition DFT's relaxation, 13 runs: from 7 s (3 atoms) to 15 s (6 atoms) on 4 vCPUs, summing to 2.2 min.", "VASP, AM05 relaxation, 14 runs: from 27 s (3 atoms, 10×10×10 k-mesh, 3 steps) to 5.3 min (6 atoms, 3,240 k-points, spin-polarised, 3 steps) on 16 vCPUs, summing to 28 min.", "VASP, AM05 single point with band energies (6 atoms, 3,240 k-points, bands at 196 k-points, spin-polarised): 72 s on 16 vCPUs (Intel Xeon).", "Together these used 12 vCPU-hours."]}}